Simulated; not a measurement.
{"formula": "Sc5MgRh4", "space_group": "P4/mmm", "property": "optical response and colour of a metal", "method": {"name": "r²SCAN", "program": "dft", "known_error": "In our tests on 21 metals, its reflectance near 633 nm missed the measured one by 4 percentage points in the median, but by 19 to 28 in copper, TiN and AuAl₂, and in an earlier test by 38 in VN."}, "notes": ["The spectrum is that of independent particles, without local fields or spin–orbit coupling. The free electrons' damping isn't calculated, but taken as 0.1 eV. The transitions between bands are smeared by 0.1 eV, and their lifetimes, which would smooth peaks and dips, are left out.", "A reflectance is a flat surface's at normal incidence, and the colour is that of its mirror reflection in daylight. They and ε are means over polarisations. The film is free-standing and has that mean ε, and the sunlight is AM1.5G. The sphere is far smaller than the wavelength, and a value for a range is a mean over photon energy. The dip is the lowest clear local minimum from 390 to 750 nm, and its place is only rough.", "The lowest plasmon is taken as the first energy at which ε₁ rises through zero with an ε₂ under 2, or under 5 if that zero is sharp. The strongest peak of energy loss can lie far higher. Over 8 eV ε₁ often grazes zero, so the plasmon can be many eV wide, and another zero could have counted. Its energy hasn't been tested against measurement."], "structure": {"cell": {"a": 3.222, "c": 17.263}, "sites": [["Sc", "1a", 0, 0, 0], ["Sc", "2g", 0, 0, 0.1857], ["Sc", "2g", 0, 0, 0.3704], ["Mg", "1d", 0.5, 0.5, 0.5], ["Rh", "2h", 0.5, 0.5, 0.0932], ["Rh", "2h", 0.5, 0.5, 0.2816]], "relaxed_in": "r²SCAN", "starting_structure": "a calculated one from the Alexandria database"}, "values": {"unscreened_plasma_energy_of_free_electrons_eV": 3.77, "least_unscreened_plasma_energy_over_polarisations_eV": 3.47, "polarisation_of_plasmon_and_onset": "across c", "lowest_plasmon_eV": 11.23, "interband_onset_eV": null, "reflectance_percent": {"450 nm": 33, "550 nm": 44, "633 nm": 54, "650 nm": 55}, "permittivity_at_633_nm": {"ε1": -4.6, "ε2": 12}, "dip_in_reflectance": {"wavelength_nm": 410, "reflectance_percent": 30}, "interband_ε2": {"0.5 eV": 102, "0.75 eV": 58, "1 eV": 31, "1.25 eV": 23, "1.5 eV": 17, "2 eV": 11, "3 eV": 7.2, "5 eV": 11}, "plasmonic_quality_−ε1/ε2_at_633_nm": 0.39, "colour_CIELAB": {"L*": 73, "a*": 4, "b*": 14, "C*": 15}, "sunlight_absorbed_by_an_opaque_piece_percent": 42, "daylight_through_a_10_nm_film_percent": 42, "width_of_hyperbolic_range_eV": 0.0, "absorption_of_a_small_sphere_in_water_um2_per_um3": {"400 to 700 nm": 23, "700 to 1350 nm": 6.5}, "mean_interband_ε2_from_800_to_2500_nm": 41}, "ground_state": {"method": "r²SCAN", "program": "dft", "energy_above_hull_meV_per_atom": 2, "magnetic_order": "none"}, "notes_on_the_results": {"notes": ["The free electrons' plasma energy is 3.77 eV (3.9 across c and 3.5 along c). The plasmon is given for light polarised across c, where the crystal conducts best. That polarisation's ε₁ first rises through zero at 2.35 eV, but with an ε₂ of 7.9 that is too damped to count as a plasmon. The lowest zero that is sharp, or has little loss, is the plasmon at 11.23 eV.", "Up to 8 eV, the mean ε₂ of the transitions between bands has a local peak of 20 at 4.4 eV. For light polarised across c, the ε₂ of the transitions between bands is already over 1 at 0.3 eV, the lowest energy that is looked at, so no onset is given. A clear window, in which it stays under 1 just above the plasmon, is looked for only where the plasmon lies under 5 eV.", "At 633 nm, depending on the polarisation, it reflects 53% across c and 57% along c, a contrast of 3 points by the unrounded values.", "Between 0.5 and 5 eV, a small sphere of it in water absorbs with its most prominent peak at 2.45 eV, where its cross-section for each volume is 26 μm² per μm³ and ε is −1.9 + 9.4i for the polarisation that absorbs most. By 5 eV that cross-section has risen further, to 46. The sphere's plasmon needs ε₁ near −3.5 and a small ε₂.", "From 2.35 eV to 2.75 eV, ε₁ is negative for one polarisation and positive for another, and that is the widest of several such stretches. But to count as hyperbolic it has to be larger in size than ε₂ in both, and no such range is 0.05 eV wide. Within that stretch it comes nearest at 2.50 eV, where ε is 1.5 + 7.5i across c and −1.7 + 9.0i along c."]}, "run_times": {"this_property": ["r²SCAN single point with independent-particle optics (10 atoms, 392 k-points, 167 bands, k·p interpolation between the k-points): 2.5 min on 4 vCPUs (AMD EPYC)."]}}